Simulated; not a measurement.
{"formula": "LaCo2GaN", "space_group": "Cmcm", "property": "relaxed structure and formation energy", "method": {"name": "r²SCAN", "program": "dft", "known_error": "On magnetic metals in our tests, it missed measured formation enthalpies by 0.08 eV per atom and volumes by 2% on average. Its competing phases and elements may have used any of our builds. Put on one zero, their energies agreed within 0.13 meV per atom in nine of ten, but about one magnetic run in fifty ended in another state."}, "notes": ["A learned potential took the relaxation's first steps, and DFT finished it. No distortion of lower symmetry was looked for, except any that an order of spins or orbitals brings, so the crystal may be unstable against one.", "The hull is built from a list of measured and predicted phases of these elements, in the same method. Most of those were relaxed by a learned potential and then loosely by DFT, which in a few left the potential's cell as it was.", "In our tests the cohesive energies of 22 transition metals missed by 0.4 eV per atom on average, and a compound carries its elements' errors in proportion.", "The states at the Fermi level are averaged over about 0.1 eV.", "Our list of phases has no other structure of this formula, so none was compared.", "r²SCAN can give a metal moments that are too large, or that the real one lacks, and can choose the wrong order.", "r²SCAN puts the magnetic metals Cr, Fe and Co too low in energy beside many of their compounds, so this crystal's energy above the hull may be too high."], "caution": "Some of these results are doubtful; see the notes after them.", "values": {"formation_energy_eV_per_atom": -0.571, "energy_above_hull_meV_per_atom": 137, "cohesive_energy_eV_per_atom": 4.77, "band_gap_eV": 0.0, "states_at_fermi_level_per_eV_per_atom": 0.42, "unenhanced_sommerfeld_coefficient_mJ_per_K2_per_mol_of_atoms": 0.98, "density_g_per_cm3": 7.57, "volume_Å3_per_atom": 14.94, "magnetic_order": "antiferromagnetic", "kind_of_order_is_decided_in_this_method": true, "net_moment_μB_per_formula_unit": 0.0, "dimensions_of_bonding": 3, "is_polar": false, "nearest_neighbours_Å": {"Co–N": 1.81, "Co–Ga": 2.46, "La–N": 2.68}, "neighbours": {"La": "4 N at 2.68 Å, 3 Ga (1 at 3.11 and 2 at 3.12 Å), 10 Co (4 at 3.12, 4 at 3.34 and 2 at 3.42 Å) and 2 La at 3.65 Å", "Co": "1 N at 1.81 Å, 3 Ga (2 at 2.46 and 1 at 2.50 Å), 1 Co at 2.59 Å and 5 La (2 at 3.12, 2 at 3.34 and 1 at 3.42 Å) [2 more Co at 2.94 Å]", "Ga": "6 Co (4 at 2.46 and 2 at 2.50 Å) and 3 La (1 at 3.11 and 2 at 3.12 Å)", "N": "2 Co at 1.81 Å (180° apart) and 4 La at 2.68 Å [NCo₂La₄ octahedron, angles 86 to 94°]"}, "shortest_distances_of_other_pairs_Å": {"Ga–Ga": 3.92}, "lowest_mixture_of_other_formulas": [{"formula": "LaGaN", "space_group": "R-3m", "share_of_atoms": 0.6, "formation_energy_eV_per_atom": -1.18, "structure_is_by_analogy": true}, {"formula": "Co", "share_of_atoms": 0.4}], "energy_above_that_mixture_meV_per_atom": 137}, "structure": {"cell": {"a": 3.916, "b": 11.087, "c": 6.882}, "sites": [["La", "4c", 0, 0.4445, 0.25], ["Co", "8f", 0, 0.1587, 0.0616], ["Ga", "4c", 0, 0.7249, 0.25], ["N", "4a", 0, 0, 0]], "relaxed_in": "r²SCAN", "before_relaxation": {"source": "a calculated one from the Alexandria database", "space_group": "Cmcm", "cell": {"a": 3.923, "b": 10.977, "c": 6.921}, "sites": [["La", "4c", 0, 0.4457, 0.25], ["Co", "8f", 0, 0.1567, 0.0581], ["Ga", "4c", 0, 0.7251, 0.25], ["N", "4a", 0, 0, 0]]}}, "notes_on_the_results": {"notes": ["Through its 4 N, La shares edges with 4 La, and corners with 4 La (La–N–La 180°). That count leaves out Co and Ga.", "The formation energy is relative to double hcp La, ferromagnetic fcc Co (lower in r²SCAN than its usual form), α-Ga and N₂ molecules.", "In its magnetic order, a distortion strains the crystal by up to 0.2% and shifts atoms by up to 0.02 Å, which is averaged out in the structure that is given."]}, "run_times": {"relaxation_and_ground_state": ["The learned potential PET-OMat, first guess at the structure, which DFT may not use (10 atoms): 7 s on 4 vCPUs (Intel Xeon).", "r²SCAN single point, 6 runs (10 atoms): from 12 s (300 k-points, light settings) to 40 s (300 k-points, spin-polarised, light settings) on 4 vCPUs (AMD EPYC), summing to 2.4 min.", "r²SCAN single point, 13 runs (spin-polarised): from 11 s (20 atoms, 150 k-points, light settings) to 34 s (20 atoms, 300 k-points) on 16 vCPUs (AMD EPYC), summing to 3.8 min.", "r²SCAN relaxation, 6 runs: from 11 s (10 atoms, 300 k-points, 6 steps) to 44 s (20 atoms, 150 k-points, spin-polarised, 7 steps) on 16 vCPUs (AMD EPYC), summing to 2.8 min.", "r²SCAN single point with band energies (20 atoms, 300 k-points, bands at 224 k-points, spin-polarised): 78 s on 16 vCPUs (AMD EPYC).", "Together these used 2.3 vCPU-hours."]}}